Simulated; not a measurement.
{"formula": "Y3Np2O10", "space_group": "C2/m", "property": "relaxed structure and formation energy", "method": {"name": "r²SCAN", "program": "dft", "known_error": "On compounds of Pa to Cm in our tests, with or without rVV10, it missed over 50 measured formation enthalpies by 0.07 to 0.08 eV per atom and 147 volumes by 2.2% on average."}, "notes": ["A learned potential took the relaxation's first steps, and DFT finished it. No distortion of lower symmetry was looked for, except any that an order of spins or orbitals brings, so the crystal may be unstable against one.", "The values with spin–orbit coupling rest on a further run, with no atom moved and the spins started along c. All the others leave it out. With Pa to Cm we haven't tested the coupling's effect on the formation energy against measurement, and it can differ much between functionals and between programs.", "The hull is built from a list of measured and predicted phases of these elements, in the same method. Most of those were relaxed by a learned potential and then loosely by DFT, which in a few left the potential's cell as it was.", "In our tests the cohesive energies of 22 transition metals missed by 0.4 eV per atom on average, and a compound carries its elements' errors in proportion.", "In our tests the cohesive energies of Th to Cm missed by up to 1 eV per atom.", "A label such as Y1 counts that element's sites, in the structure's order.", "The formation energy is relative to hcp Y (ferromagnetic in r²SCAN, unlike the real metal; the moments lower that metal by about 40 meV per Y atom), α-Np and O₂ molecules.", "Our list of phases has no other structure of this formula, so none was compared.", "A partly filled 5f shell has several states in r²SCAN, and a calculation can end in one that is up to 0.1 eV per atom above the lowest, with another gap and another ranking of the magnetic orders.", "The moments on neptunium are the spins alone, without the orbital moment, which opposes the spin and is usually as large or larger. The real moments on neptunium, and their order, may be quite different, or they may vanish.", "Neptunium has no stable isotope, so this crystal is radioactive.", "r²SCAN can give a metal moments that are too large, or that the real one lacks, and can choose the wrong order."], "caution": "Some of these results are doubtful; see the notes after them.", "values": {"formation_energy_eV_per_atom": -3.58, "energy_above_hull_meV_per_atom": 7, "cohesive_energy_eV_per_atom": 6.88, "band_gap_eV": 0.0, "states_at_fermi_level_per_eV_per_atom": 0.17, "unenhanced_sommerfeld_coefficient_mJ_per_K2_per_mol_of_atoms": 0.41, "density_g_per_cm3": 7.94, "volume_Å3_per_atom": 12.56, "magnetic_order": "ferromagnetic", "kind_of_order_is_decided_in_this_method": false, "net_moment_μB_per_formula_unit": 3.0, "formation_energy_with_spin_orbit_eV_per_atom": -3.605, "band_gap_with_spin_orbit_eV": 0.0, "states_at_fermi_level_with_spin_orbit_per_eV_per_atom": 0.19, "dimensions_of_bonding": 3, "is_polar": false, "nearest_neighbours_Å": {"Np–O": 2.13, "Y–O": 2.29}, "neighbours": {"Y1": "8 O (4 at 2.34 and 4 at 2.36 Å) [YO₈ cube]", "Y2": "8 O at 2.29 to 2.39 Å [YO₈ cube]", "Np": "8 O at 2.13 to 2.42 Å [NpO₈ cube]", "O1": "2 Np at 2.28 Å and 2 Y at 2.29 Å", "O2": "2 Np at 2.15 and 2.42 Å and 2 Y at 2.34 and 2.37 Å", "O3": "1 Np at 2.13 Å and 3 Y (1 at 2.35, 1 at 2.36 and 1 at 2.39 Å)"}, "shortest_distances_of_other_pairs_Å": {"Y–Y": 3.58, "Y–Np": 3.64, "Np–Np": 3.81}, "lowest_mixture_of_other_formulas": [{"formula": "Y2NpO6", "space_group": "P4_2/mnm", "share_of_atoms": 0.6, "formation_energy_eV_per_atom": -3.552, "structure_is_from": "Alexandria"}, {"formula": "YNpO4", "space_group": "R-3m", "share_of_atoms": 0.4, "formation_energy_eV_per_atom": -3.639, "structure_is_from": "Alexandria"}], "energy_above_that_mixture_meV_per_atom": 7}, "structure": {"cell": {"a": 11.57, "b": 5.315, "c": 8.255, "beta": 132.06}, "sites": [["Y", "2a", 0, 0, 0], ["Y", "4i", 0.3994, 0, 0.5956], ["Np", "4i", 0.1967, 0, 0.7945], ["O", "4h", 0, 0.2327, 0.5], ["O", "8j", 0.1041, 0.2478, 0.8902], ["O", "8j", 0.2041, 0.2568, 0.2893]], "relaxed_in": "r²SCAN", "before_relaxation": {"source": "a guess, made by putting other elements into another crystal's structure, and relaxing or resizing it with learned potentials", "space_group": "C2/m", "cell": {"a": 11.62, "b": 5.307, "c": 8.263, "beta": 132.75}, "sites": [["Y", "2a", 0, 0, 0], ["Y", "4i", 0.3978, 0, 0.5942], ["Np", "4i", 0.1972, 0, 0.7956], ["O", "4h", 0, 0.2327, 0.5], ["O", "8j", 0.1053, 0.248, 0.8908], ["O", "8j", 0.2045, 0.2581, 0.2885]]}}, "notes_on_the_results": {"notes": ["The states at the Fermi level are averaged over about 0.1 eV. Its bands overlap so little that this average may be what gives it most of them, so they and the Sommerfeld coefficient are only rough.", "Through its 8 O, each Y shares edges with 6 Y and 6 Np. Through its 8 O, Np shares edges with 9 Y and 3 Np.", "The relaxed crystal is itself among the listed phases, one built by analogy with a form of Y₃U₂O₁₀.", "The magnetic order is undecided, since the lowest states are too close to rank with confidence.", "Any gap is under 0.05 eV, as the valence and conduction bands touch or nearly do. They are at most 0.01 eV apart. r²SCAN puts the filled 5f levels of neptunium too high and the empty ones too low, which can close a gap, and then makes its magnetic order unreliable. Such salts are usually insulators, so the real crystal may well have a gap.", "With spin–orbit coupling any gap is at most 0.03 eV."]}, "run_times": {"relaxation_and_ground_state": ["The learned potential PET-OMat, first guess at the structure, which DFT may not use (15 atoms): 12 s on 4 vCPUs (Intel Xeon).", "r²SCAN single point, 4 runs (15 atoms): from 19 s (96 k-points, light settings) to 82 s (96 k-points, spin-polarised, light settings) on 4 vCPUs (Intel Xeon), summing to 3.5 min.", "r²SCAN single point, 30 runs (spin-polarised): from 13 s (30 atoms, 48 k-points, light settings) to 3.1 min (60 atoms, 120 k-points) on 16 vCPUs, summing to 28 min.", "r²SCAN relaxation, 2 runs (spin-polarised): 84 s (15 atoms, 245 k-points, 10 steps) and 38 min (60 atoms, 60 k-points, 16 steps) on 16 vCPUs.", "r²SCAN single point with band energies, 3 runs (15 atoms, 480 k-points, spin-polarised): from 67 s (bands at 38 k-points) to 2.1 min (bands at 364 k-points) on 16 vCPUs (Intel Xeon), summing to 4.5 min.", "r²SCAN single point with density of states (15 atoms, 135 k-points, 1,080-point k-mesh for the density of states, spin-polarised): 38 s on 16 vCPUs (Intel Xeon).", "r²SCAN+SOC single point with density of states (15 atoms, 135 k-points, 1,080-point k-mesh for the density of states): 5.9 min on 16 vCPUs (Intel Xeon).", "r²SCAN+SOC single point with band energies (15 atoms, 135 k-points, bands at 18 k-points): 71 s on 16 vCPUs (AMD EPYC).", "Together these used 22 vCPU-hours."]}}